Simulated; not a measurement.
{"formula": "YPoI", "space_group": "Pmmn", "property": "orbital make-up of the electronic states", "method": {"name": "r²SCAN+rVV10, with Löwdin's projections of the states", "program": "our DFT code", "known_error": "In our tests on 61 crystals, our DFT code and VASP agreed within 0.05 eV on a centre and 1 point on a share nine times in ten, but another choice of orbitals often changes a share by 10 to 60% of itself, and typically moves a centre by 0.1 eV, or by 0.3 for an early metal's d and 0.7 for a metal's p."}, "notes": ["Our DFT code projects the states on free atoms' orbitals, made orthogonal by Löwdin's method, and our own script averages over energy, so counts and shares are approximate.", "A shell's centre is the mean energy of the middle 80% of its filled states, over all its element's atoms, and its marks are the means around their 10% and 90% points. Its count includes its share of the bonds, so a formally empty shell has one too.", "Energies are from the valence-band top, and states are counted down to −17 eV. A shell may have gaps between its marks, so its centre is a mean and needn't be a level. Weight in a distant band can pull a mark far out, and the centre too.", "The shares of the highest filled and the lowest empty state are means over any states that are degenerate with them. Those within 0.3 eV can differ, since a flatter band nearby can outweigh that state.", "The rest of the states lies in shells that aren't named, such as most elements' outer s, or in no orbital, as between the atoms. Most metals' empty p shells aren't projected on, so their neighbours' counts and shares take in part of that weight.", "The d shell of Y is wide enough to take in part of the neighbours' states, so its weight in the filled states can be too high.", "These states are calculated without spin–orbit coupling, which would split I 5p and Po 6p, and could mix or swap the make-up of the band edges.", "The remaining notes are on the crystal's structure and ground state.", "Nearly all the compounds of Po from which the hull is built are copies of like elements' compounds, so a missing competing phase is likelier than usual.", "The ground state's two gaps alone don't show whether spin–orbit coupling has inverted the bands.", "Without spin–orbit coupling, the gap in r²SCAN+rVV10 of a compound of Pb, Bi or Po can be far wider than the real one, as it is in PbTe and Bi₂Te₃.", "With spin–orbit coupling a gap in r²SCAN+rVV10 is usually too narrow, unless the bands are inverted, so it needn't be nearer the real one than the gap without."], "values": {"filled_shells": {"Y 4d": {"electrons_per_atom": 1.8, "centre_eV": null, "lower_mark_eV": null, "upper_mark_eV": -1.1}, "Po 6p": {"electrons_per_atom": 4.5, "centre_eV": -1.86, "lower_mark_eV": -3.4, "upper_mark_eV": -0.8}, "I 5p": {"electrons_per_atom": 5.3, "centre_eV": -2.63, "lower_mark_eV": -3.6, "upper_mark_eV": -1.4}}, "shares_within_0.3_eV_of_the_valence_band_top_percent": {"Po 6p": 73, "Y 4d": 13, "I 5p": 13, "the rest": 2}, "shares_within_0.3_eV_of_the_conduction_band_bottom_percent": {"Y 4d": 85, "Po 6p": 6, "I 5p": 5, "the rest": 5}, "shares_of_the_highest_filled_state_percent": {"Po 6p": 76, "I 5p": 13, "Y 4d": 10, "the rest": 1}, "shares_of_the_lowest_empty_state_percent": {"Y 4d": 87, "Po 6p": 6, "I 5p": 4, "the rest": 4}}, "structure": {"origin_choice": 2, "cell": {"a": 4.35, "b": 6.254, "c": 8.656}, "sites": [["Y", "2a", 0.25, 0.25, 0.1328], ["Po", "2b", 0.25, 0.75, 0.1316], ["I", "2b", 0.25, 0.75, 0.6219]], "relaxed_in": "r²SCAN+rVV10", "starting_structure": "a guess, made by putting other elements into another crystal's structure, with its cell estimated from like compounds, by learned potentials and a fit to DFT's volumes"}, "ground_state": {"method": "r²SCAN+rVV10", "program": "our DFT code", "energy_above_hull_meV_per_atom": 10, "magnetic_order": "none"}, "notes_on_the_results": {"notes": ["Part of Y 4d lies far down, among the s bands, which pull its lower mark down to −9.2 eV, and can pull its centre too, which comes out at −2.64 eV, so neither is given as a value."]}, "run_times": {"this_property": ["Our DFT code, r²SCAN+rVV10 single point with density of states (6 atoms, 72 k-points, 819-point k-mesh for the density of states): 9 s on 16 vCPUs (AMD EPYC)."]}}